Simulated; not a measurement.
{"series": "On α-AlF₃(11-20), M(CH₃)₃ hands one CH₃ to one Al atom, and leaves with one of the surface's halogen atoms", "what_changes": "the central atom M", "about": "These values are gathered from the members' own records, and the series may have further members that aren't given here. A pair of members is compared in the methods that have both. The methods disagree on it if two put it in opposite orders, each by more than any stated margin, and it's otherwise too close to tell if one is within that margin. Signs are counted likewise. A percentage is null where the mean size is within the margin. Agreement between methods doesn't show that they're right.", "quantities": [{"quantity": "the barrier from the lowest earlier minimum on the surface to the saddle, in eV", "methods_and_checks": ["A model of a step in thermal atomic layer etching. Materials and reagents are varied systematically, so this pair needn't be a known or workable etch. A star marks what is bound to the surface. Each gas is the one written molecule, though some would condense or form dimers, as those of Al and Ga do strongly. Plane-wave PAW DFT on slabs in the DFT code, with no zero-point terms. A learned potential proposed the structures, r²SCAN+rVV10 converged them, and any other method is a single point on those. This sort missed our check against the temperatures at which chlorosilanes begin to exchange Cl for F on fluoride powders, which tests only an order. Over 14 cases, the path's highest point over the free reagent in r²SCAN+rVV10 put 16 of 22 like pairs (73%) in the measured order, where the mark was 75% and chance gives 50%. No other reagent or sort of surface was tested. Si(CH₃)₄, which doesn't react, lay above SiCl₄ on 5 of the 5 fluorides that have both values, where the mark was 5 of 6. No single step's measured barrier was found. RPBE has no dispersion term, so can put a state that dispersion binds, as it does a large adsorbed molecule, far too high. The methods' agreement is therefore also counted without it. A search with twice the effort and another seed led DFT to a highest saddle or a product over 0.1 eV lower in 8 of 28 repeated cases (by up to 1.19 eV), and to another sort of outcome in 3. On bare oxides alone, it found a lower one in 4 of 7. "], "members": [{"member": "Al", "note": "F* + Al(CH₃)₃ → CH₃* + AlF(CH₃)₂. Al goes to a terminal F of the same Al atom. The Al–F bond is already made at the path's start, and its forming may have a barrier. In r²SCAN+rVV10 this path's own products lie 1.5 eV above the saddle.", "r²SCAN+rVV10": 0.31, "HSE06-D3(BJ)": 0.26, "rev-vdW-DF2": 0.21, "RPBE": 0.13, "ωB97M-V": 0.25}, {"member": "B", "note": "F* + B(CH₃)₃ → CH₃* + BF(CH₃)₂. B goes to a terminal F of the same Al atom. The B–F bond forms before the path's start. A rough scan in DFT found no higher saddle on the way into that adduct. In r²SCAN+rVV10 this path's own products lie 0.5 eV above the saddle.", "r²SCAN+rVV10": 0.47, "HSE06-D3(BJ)": 0.39, "rev-vdW-DF2": 0.39, "RPBE": 0.24, "ωB97M-V": 0.43}], "agreement": {"margin": 0.03, "all methods but RPBE": {"on_each_member's_sign": {"agree": 2, "disagree": 0}, "on_each_pair's_order": {"agree": 1, "disagree": 0}}, "all methods": {"on_each_member's_sign": {"agree": 2, "disagree": 0}, "on_each_pair's_order": {"agree": 1, "disagree": 0}}, "HSE06-D3(BJ) against r²SCAN+rVV10": {"on_each_member's_sign": {"agree": 2, "disagree": 0}, "on_each_pair's_order": {"agree": 1, "disagree": 0}, "mean_difference": -0.065, "mean_absolute_difference_as_percent_of_the_mean_size": 16.7, "mean_absolute_difference_in_changes_between_members_as_percent_of_their_mean_size": 18.7}, "rev-vdW-DF2 against r²SCAN+rVV10": {"on_each_member's_sign": {"agree": 2, "disagree": 0}, "on_each_pair's_order": {"agree": 1, "disagree": 0}, "mean_difference": -0.09, "mean_absolute_difference_as_percent_of_the_mean_size": 23.1, "mean_absolute_difference_in_changes_between_members_as_percent_of_their_mean_size": 12.5}, "ωB97M-V against r²SCAN+rVV10": {"on_each_member's_sign": {"agree": 2, "disagree": 0}, "on_each_pair's_order": {"agree": 1, "disagree": 0}, "mean_difference": -0.05, "mean_absolute_difference_as_percent_of_the_mean_size": 12.8, "mean_absolute_difference_in_changes_between_members_as_percent_of_their_mean_size": 12.5}, "RPBE against r²SCAN+rVV10": {"on_each_member's_sign": {"agree": 2, "disagree": 0}, "on_each_pair's_order": {"agree": 1, "disagree": 0}, "mean_difference": -0.205, "mean_absolute_difference_as_percent_of_the_mean_size": 52.6, "mean_absolute_difference_in_changes_between_members_as_percent_of_their_mean_size": 31.2}}}, {"quantity": "the largest rise on the whole way from the reactants to the products, any desorption included, in eV", "methods_and_checks": ["A model of a step in thermal atomic layer etching. Materials and reagents are varied systematically, so this pair needn't be a known or workable etch. A star marks what is bound to the surface. Each gas is the one written molecule, though some would condense or form dimers, as those of Al and Ga do strongly. Plane-wave PAW DFT on slabs in the DFT code, with no zero-point terms. A learned potential proposed the structures, r²SCAN+rVV10 converged them, and any other method is a single point on those. This sort missed our check against the temperatures at which chlorosilanes begin to exchange Cl for F on fluoride powders, which tests only an order. Over 14 cases, the path's highest point over the free reagent in r²SCAN+rVV10 put 16 of 22 like pairs (73%) in the measured order, where the mark was 75% and chance gives 50%. No other reagent or sort of surface was tested. Si(CH₃)₄, which doesn't react, lay above SiCl₄ on 5 of the 5 fluorides that have both values, where the mark was 5 of 6. No single step's measured barrier was found. RPBE has no dispersion term, so can put a state that dispersion binds, as it does a large adsorbed molecule, far too high. The methods' agreement is therefore also counted without it. A search with twice the effort and another seed led DFT to a highest saddle or a product over 0.1 eV lower in 8 of 28 repeated cases (by up to 1.19 eV), and to another sort of outcome in 3. On bare oxides alone, it found a lower one in 4 of 7. "], "members": [{"member": "Al", "note": "F* + Al(CH₃)₃ → CH₃* + AlF(CH₃)₂. Al goes to a terminal F of the same Al atom. The Al–F bond is already made at the path's start, and its forming may have a barrier. In r²SCAN+rVV10 this path's own products lie 1.5 eV above the saddle. In r²SCAN+rVV10 it is the leaving molecule's desorption (with any later settling of the surface), after the exchange, from the most strongly bound state that a separate search found, into which no path was calculated. Along the path alone it's 1.91 eV.", "r²SCAN+rVV10": 2.49, "HSE06-D3(BJ)": 2.33, "rev-vdW-DF2": 2.1, "RPBE": 1.21, "ωB97M-V": 2.39}, {"member": "B", "note": "F* + B(CH₃)₃ → CH₃* + BF(CH₃)₂. B goes to a terminal F of the same Al atom. The B–F bond forms before the path's start. A rough scan in DFT found no higher saddle on the way into that adduct. In r²SCAN+rVV10 this path's own products lie 0.5 eV above the saddle. In r²SCAN+rVV10 it is the leaving molecule's desorption (with any later settling of the surface), after the exchange, from the most strongly bound state that a separate search found, into which no path was calculated. Along the path alone it's 0.98 eV.", "r²SCAN+rVV10": 1.24, "HSE06-D3(BJ)": 1.04, "rev-vdW-DF2": 0.97, "RPBE": 0.74, "ωB97M-V": 1.18}], "agreement": {"margin": 0.03, "all methods but RPBE": {"on_each_member's_sign": {"agree": 2, "disagree": 0}, "on_each_pair's_order": {"agree": 1, "disagree": 0}}, "all methods": {"on_each_member's_sign": {"agree": 2, "disagree": 0}, "on_each_pair's_order": {"agree": 1, "disagree": 0}}, "HSE06-D3(BJ) against r²SCAN+rVV10": {"on_each_member's_sign": {"agree": 2, "disagree": 0}, "on_each_pair's_order": {"agree": 1, "disagree": 0}, "mean_difference": -0.18, "mean_absolute_difference_as_percent_of_the_mean_size": 9.7, "mean_absolute_difference_in_changes_between_members_as_percent_of_their_mean_size": 3.2}, "rev-vdW-DF2 against r²SCAN+rVV10": {"on_each_member's_sign": {"agree": 2, "disagree": 0}, "on_each_pair's_order": {"agree": 1, "disagree": 0}, "mean_difference": -0.33, "mean_absolute_difference_as_percent_of_the_mean_size": 17.7, "mean_absolute_difference_in_changes_between_members_as_percent_of_their_mean_size": 9.6}, "ωB97M-V against r²SCAN+rVV10": {"on_each_member's_sign": {"agree": 2, "disagree": 0}, "on_each_pair's_order": {"agree": 1, "disagree": 0}, "mean_difference": -0.08, "mean_absolute_difference_as_percent_of_the_mean_size": 4.3, "mean_absolute_difference_in_changes_between_members_as_percent_of_their_mean_size": 3.2}, "RPBE against r²SCAN+rVV10": {"on_each_member's_sign": {"agree": 2, "disagree": 0}, "on_each_pair's_order": {"agree": 1, "disagree": 0}, "mean_difference": -0.89, "mean_absolute_difference_as_percent_of_the_mean_size": 47.7, "mean_absolute_difference_in_changes_between_members_as_percent_of_their_mean_size": 62.4}}}, {"quantity": "the saddle's energy from the gas, in eV", "methods_and_checks": ["A model of a step in thermal atomic layer etching. Materials and reagents are varied systematically, so this pair needn't be a known or workable etch. A star marks what is bound to the surface. Each gas is the one written molecule, though some would condense or form dimers, as those of Al and Ga do strongly. Plane-wave PAW DFT on slabs in the DFT code, with no zero-point terms. A learned potential proposed the structures, r²SCAN+rVV10 converged them, and any other method is a single point on those. This sort missed our check against the temperatures at which chlorosilanes begin to exchange Cl for F on fluoride powders, which tests only an order. Over 14 cases, the path's highest point over the free reagent in r²SCAN+rVV10 put 16 of 22 like pairs (73%) in the measured order, where the mark was 75% and chance gives 50%. No other reagent or sort of surface was tested. Si(CH₃)₄, which doesn't react, lay above SiCl₄ on 5 of the 5 fluorides that have both values, where the mark was 5 of 6. No single step's measured barrier was found. RPBE has no dispersion term, so can put a state that dispersion binds, as it does a large adsorbed molecule, far too high. The methods' agreement is therefore also counted without it. A search with twice the effort and another seed led DFT to a highest saddle or a product over 0.1 eV lower in 8 of 28 repeated cases (by up to 1.19 eV), and to another sort of outcome in 3. On bare oxides alone, it found a lower one in 4 of 7. "], "members": [{"member": "Al", "note": "F* + Al(CH₃)₃ → CH₃* + AlF(CH₃)₂. Al goes to a terminal F of the same Al atom. The Al–F bond is already made at the path's start, and its forming may have a barrier. In r²SCAN+rVV10 this path's own products lie 1.5 eV above the saddle.", "r²SCAN+rVV10": -1.78, "HSE06-D3(BJ)": -1.67, "rev-vdW-DF2": -1.5, "RPBE": -0.53, "ωB97M-V": -1.73}, {"member": "B", "note": "F* + B(CH₃)₃ → CH₃* + BF(CH₃)₂. B goes to a terminal F of the same Al atom. The B–F bond forms before the path's start. A rough scan in DFT found no higher saddle on the way into that adduct. In r²SCAN+rVV10 this path's own products lie 0.5 eV above the saddle.", "r²SCAN+rVV10": -0.29, "HSE06-D3(BJ)": -0.19, "rev-vdW-DF2": -0.12, "RPBE": 0.74, "ωB97M-V": -0.25}], "agreement": {"margin": 0.03, "all methods but RPBE": {"on_each_member's_sign": {"agree": 2, "disagree": 0}, "on_each_pair's_order": {"agree": 1, "disagree": 0}}, "all methods": {"on_each_member's_sign": {"agree": 1, "disagree": 1}, "on_each_pair's_order": {"agree": 1, "disagree": 0}}, "HSE06-D3(BJ) against r²SCAN+rVV10": {"on_each_member's_sign": {"agree": 2, "disagree": 0}, "on_each_pair's_order": {"agree": 1, "disagree": 0}, "mean_difference": 0.105, "mean_absolute_difference_as_percent_of_the_mean_size": 10.1, "mean_absolute_difference_in_changes_between_members_as_percent_of_their_mean_size": 0.7}, "rev-vdW-DF2 against r²SCAN+rVV10": {"on_each_member's_sign": {"agree": 2, "disagree": 0}, "on_each_pair's_order": {"agree": 1, "disagree": 0}, "mean_difference": 0.225, "mean_absolute_difference_as_percent_of_the_mean_size": 21.7, "mean_absolute_difference_in_changes_between_members_as_percent_of_their_mean_size": 7.4}, "ωB97M-V against r²SCAN+rVV10": {"on_each_member's_sign": {"agree": 2, "disagree": 0}, "on_each_pair's_order": {"agree": 1, "disagree": 0}, "mean_difference": 0.045, "mean_absolute_difference_as_percent_of_the_mean_size": 4.3, "mean_absolute_difference_in_changes_between_members_as_percent_of_their_mean_size": 0.7}, "RPBE against r²SCAN+rVV10": {"on_each_member's_sign": {"agree": 1, "disagree": 1}, "on_each_pair's_order": {"agree": 1, "disagree": 0}, "mean_difference": 1.14, "mean_absolute_difference_as_percent_of_the_mean_size": 110.1, "mean_absolute_difference_in_changes_between_members_as_percent_of_their_mean_size": 14.8}}}, {"quantity": "the adsorption energy, in eV", "methods_and_checks": ["A model of a step in thermal atomic layer etching. Materials and reagents are varied systematically, so this pair needn't be a known or workable etch. A star marks what is bound to the surface. Each gas is the one written molecule, though some would condense or form dimers, as those of Al and Ga do strongly. Plane-wave PAW DFT on slabs in the DFT code, with no zero-point terms. A learned potential proposed the structures, r²SCAN+rVV10 converged them, and any other method is a single point on those. This sort missed our check against the temperatures at which chlorosilanes begin to exchange Cl for F on fluoride powders, which tests only an order. Over 14 cases, the path's highest point over the free reagent in r²SCAN+rVV10 put 16 of 22 like pairs (73%) in the measured order, where the mark was 75% and chance gives 50%. No other reagent or sort of surface was tested. Si(CH₃)₄, which doesn't react, lay above SiCl₄ on 5 of the 5 fluorides that have both values, where the mark was 5 of 6. No single step's measured barrier was found. RPBE has no dispersion term, so can put a state that dispersion binds, as it does a large adsorbed molecule, far too high. The methods' agreement is therefore also counted without it. A search with twice the effort and another seed led DFT to a highest saddle or a product over 0.1 eV lower in 8 of 28 repeated cases (by up to 1.19 eV), and to another sort of outcome in 3. On bare oxides alone, it found a lower one in 4 of 7. "], "members": [{"member": "Al", "note": "F* + Al(CH₃)₃ → CH₃* + AlF(CH₃)₂. The gas is bound as an adduct, by its Al to the surface's F.", "r²SCAN+rVV10": -2.09, "HSE06-D3(BJ)": -1.93, "rev-vdW-DF2": -1.71, "RPBE": -0.66, "ωB97M-V": -1.98}, {"member": "B", "note": "F* + B(CH₃)₃ → CH₃* + BF(CH₃)₂. The gas is bound as an adduct, by its B to the surface's F.", "r²SCAN+rVV10": -0.75, "HSE06-D3(BJ)": -0.59, "rev-vdW-DF2": -0.51, "RPBE": 0.51, "ωB97M-V": -0.69}], "agreement": {"margin": 0.03, "all methods but RPBE": {"on_each_member's_sign": {"agree": 2, "disagree": 0}, "on_each_pair's_order": {"agree": 1, "disagree": 0}}, "all methods": {"on_each_member's_sign": {"agree": 1, "disagree": 1}, "on_each_pair's_order": {"agree": 1, "disagree": 0}}, "HSE06-D3(BJ) against r²SCAN+rVV10": {"on_each_member's_sign": {"agree": 2, "disagree": 0}, "on_each_pair's_order": {"agree": 1, "disagree": 0}, "mean_difference": 0.16, "mean_absolute_difference_as_percent_of_the_mean_size": 11.3, "mean_absolute_difference_in_changes_between_members_as_percent_of_their_mean_size": 0.0}, "rev-vdW-DF2 against r²SCAN+rVV10": {"on_each_member's_sign": {"agree": 2, "disagree": 0}, "on_each_pair's_order": {"agree": 1, "disagree": 0}, "mean_difference": 0.31, "mean_absolute_difference_as_percent_of_the_mean_size": 21.8, "mean_absolute_difference_in_changes_between_members_as_percent_of_their_mean_size": 10.4}, "ωB97M-V against r²SCAN+rVV10": {"on_each_member's_sign": {"agree": 2, "disagree": 0}, "on_each_pair's_order": {"agree": 1, "disagree": 0}, "mean_difference": 0.085, "mean_absolute_difference_as_percent_of_the_mean_size": 6.0, "mean_absolute_difference_in_changes_between_members_as_percent_of_their_mean_size": 3.7}, "RPBE against r²SCAN+rVV10": {"on_each_member's_sign": {"agree": 1, "disagree": 1}, "on_each_pair's_order": {"agree": 1, "disagree": 0}, "mean_difference": 1.34, "mean_absolute_difference_as_percent_of_the_mean_size": 94.7, "mean_absolute_difference_in_changes_between_members_as_percent_of_their_mean_size": 12.7}}}, {"quantity": "the reaction energy, in eV", "methods_and_checks": ["A model of a step in thermal atomic layer etching. Materials and reagents are varied systematically, so this pair needn't be a known or workable etch. A star marks what is bound to the surface. Each gas is the one written molecule, though some would condense or form dimers, as those of Al and Ga do strongly. Plane-wave PAW DFT on slabs in the DFT code, with no zero-point terms. A learned potential proposed the structures, r²SCAN+rVV10 converged them, and any other method is a single point on those. This sort missed our check against the temperatures at which chlorosilanes begin to exchange Cl for F on fluoride powders, which tests only an order. Over 14 cases, the path's highest point over the free reagent in r²SCAN+rVV10 put 16 of 22 like pairs (73%) in the measured order, where the mark was 75% and chance gives 50%. No other reagent or sort of surface was tested. Si(CH₃)₄, which doesn't react, lay above SiCl₄ on 5 of the 5 fluorides that have both values, where the mark was 5 of 6. No single step's measured barrier was found. RPBE has no dispersion term, so can put a state that dispersion binds, as it does a large adsorbed molecule, far too high. The methods' agreement is therefore also counted without it. A search with twice the effort and another seed led DFT to a highest saddle or a product over 0.1 eV lower in 8 of 28 repeated cases (by up to 1.19 eV), and to another sort of outcome in 3. On bare oxides alone, it found a lower one in 4 of 7. "], "members": [{"member": "Al", "note": "F* + Al(CH₃)₃ → CH₃* + AlF(CH₃)₂.", "r²SCAN+rVV10": -0.3, "HSE06-D3(BJ)": -0.32, "rev-vdW-DF2": -0.35, "RPBE": -0.22, "ωB97M-V": -0.34}, {"member": "B", "note": "F* + B(CH₃)₃ → CH₃* + BF(CH₃)₂.", "r²SCAN+rVV10": 0.23, "HSE06-D3(BJ)": 0.17, "rev-vdW-DF2": 0.18, "RPBE": 0.27, "ωB97M-V": 0.17}], "agreement": {"margin": 0.03, "all methods but RPBE": {"on_each_member's_sign": {"agree": 2, "disagree": 0}, "on_each_pair's_order": {"agree": 1, "disagree": 0}}, "all methods": {"on_each_member's_sign": {"agree": 2, "disagree": 0}, "on_each_pair's_order": {"agree": 1, "disagree": 0}}, "HSE06-D3(BJ) against r²SCAN+rVV10": {"on_each_member's_sign": {"agree": 2, "disagree": 0}, "on_each_pair's_order": {"agree": 1, "disagree": 0}, "mean_difference": -0.04, "mean_absolute_difference_as_percent_of_the_mean_size": 15.1, "mean_absolute_difference_in_changes_between_members_as_percent_of_their_mean_size": 7.5}, "rev-vdW-DF2 against r²SCAN+rVV10": {"on_each_member's_sign": {"agree": 2, "disagree": 0}, "on_each_pair's_order": {"agree": 1, "disagree": 0}, "mean_difference": -0.05, "mean_absolute_difference_as_percent_of_the_mean_size": 18.9, "mean_absolute_difference_in_changes_between_members_as_percent_of_their_mean_size": 0.0}, "ωB97M-V against r²SCAN+rVV10": {"on_each_member's_sign": {"agree": 2, "disagree": 0}, "on_each_pair's_order": {"agree": 1, "disagree": 0}, "mean_difference": -0.05, "mean_absolute_difference_as_percent_of_the_mean_size": 18.9, "mean_absolute_difference_in_changes_between_members_as_percent_of_their_mean_size": 3.8}, "RPBE against r²SCAN+rVV10": {"on_each_member's_sign": {"agree": 2, "disagree": 0}, "on_each_pair's_order": {"agree": 1, "disagree": 0}, "mean_difference": 0.06, "mean_absolute_difference_as_percent_of_the_mean_size": 22.6, "mean_absolute_difference_in_changes_between_members_as_percent_of_their_mean_size": 7.5}}}]}